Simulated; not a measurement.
{"formula": "Sc3PbC", "space_group": "Pm-3m", "property": "plasma frequency and Fermi velocity", "method": {"name": "r²SCAN", "program": "The DFT code and BoltzTraP2 26.3.1", "known_error": "In our tests on 28 metals, its plasma frequencies missed the measured ones by 13% in the median and were mostly too high, most of all in the magnets Fe and FeSn, at 1.7 and 2.6 times the measured."}, "notes": ["BoltzTraP2 interpolated the bands from 91 irreducible k-points. The sums over the Fermi surface are at 300 K, without spin–orbit coupling. The plasma frequency is Drude's, unscreened. All electrons are taken to have one mean free path λ, which isn't calculated. Correlations that make electrons heavier are left out."], "values": {"plasma_frequency_eV": 2.93, "rms_fermi_velocity_1e5_m_per_s": 3.48, "resistivity_times_mean_free_path_1e-16_ohm_m2": 20.1}, "structure": {"cell": {"a": 4.546}, "sites": [["Sc", "3c", 0, 0.5, 0.5], ["Pb", "1a", 0, 0, 0], ["C", "1b", 0.5, 0.5, 0.5]], "relaxed_in": "r²SCAN", "starting_structure": "a calculated one from the Materials Project"}, "ground_state": {"method": "r²SCAN", "program": "dft", "energy_above_hull_meV_per_atom": 0, "magnetic_order": "none"}, "notes_on_the_results": {"notes": ["On their own k-mesh, these sums have 0.51 states per eV and atom at the Fermi level."]}, "run_times": {"this_property": ["r²SCAN single point with band energies, 3 runs (5 atoms, 500 k-points): from 5 s (bands at 91 k-points) to 10 s (bands at 320 k-points) on 4 vCPUs (AMD EPYC), summing to 21 s.", "BoltzTraP2, band interpolation and Boltzmann transport, 2 runs (5 atoms, 3 bands): 3 s (40 irreducible k-points) and 3 s (91 irreducible k-points) on 4 vCPUs (AMD EPYC).", "Together these used 1.8 vCPU-minutes."]}}